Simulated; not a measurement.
{"formula": "Ca2MoO4", "space_group": "Pbca", "property": "effective masses", "method": {"name": "r²SCAN+U without spin–orbit coupling or phonons, as the bare bands' conductivity masses, averaged over each edge's carriers at 300 K", "program": "The DFT code and BoltzTraP2 26.3.1"}, "notes": ["A carrier's mass is the harmonic mean over directions.", "The distance to the next band is the least at one k-point, among the states within 0.1 eV of the edge.", "The moments are held in their order, which a real crystal may have lost at 300 K. Another order, even of nearly the same energy, can halve or double a heavy mass.", "Values are capped at 50 mₑ. A heavier mass is only rough, and the interpolation's noise can make it far too light.", "These masses can depend strongly on the U, and with the same U two codes differed by a quarter in one of our tests. Real carriers in such a crystal may hop as small polarons, which are left out.", "Coordinates of k are in the reciprocal axes of the conventional cell.", "The remaining notes are on the crystal's structure and ground state.", "The gap in r²SCAN+U may be too narrow, but a U on Mo or W can also open a gap in a crystal that is really a metal.", "r²SCAN+U can choose the wrong magnetic order, or give one to a crystal that really has none."], "caution": "Some of these results are doubtful; see the notes after them.", "values": {"electron_mass_mₑ": 7.9, "electron_masses_by_direction_mₑ": {"along b": 5.6, "along a": 6.0, "along c": 29}, "electron_density_of_states_mass_mₑ": 13, "effective_density_of_conduction_states_at_300_K_per_cm3": 1.2e+21, "conduction_bottom_at": "Γ", "distance_to_the_next_conduction_band_of_its_spin_eV": 0.0, "hole_mass_mₑ": 3.5, "hole_masses_by_direction_mₑ": {"along b": 2.3, "along a": 2.4, "along c": "over 50"}, "hole_density_of_states_mass_mₑ": 6.2, "effective_density_of_valence_states_at_300_K_per_cm3": 3.8e+20, "valence_top_at": "zone-boundary point k = (0.5, 0.5, 0)", "distance_to_the_next_valence_band_of_its_spin_eV": 0.0}, "structure": {"cell": {"a": 5.575, "b": 5.692, "c": 11.647}, "sites": [["Ca", "8c", 0.0089, 0.0553, 0.35], ["Mo", "4a", 0, 0, 0], ["O", "8c", 0.0875, 0.0356, 0.8334], ["O", "8c", 0.1971, 0.2103, 0.5333]], "relaxed_in": "r²SCAN+U (U = 2.7 eV on Mo)", "starting_structure": "a calculated one from the Alexandria database"}, "ground_state": {"method": "r²SCAN+U", "program": "dft", "energy_above_hull_meV_per_atom": 22, "magnetic_order": "antiferromagnetic"}, "notes_on_the_results": {"notes": ["Holes, whose edge lies at the zone-boundary point k = (0.5, 0.5, 0): 2.28 mₑ along b, 2.44 along a and 90 along c, with a harmonic mean of 3.49. Their density-of-states mass, with all bands and valleys, is 6.16 mₑ. Two bands of one spin meet at the edge."], "on_the_method": {"known_error": "We have no test on magnets or on bands as narrow as its electrons' and holes', whose masses depend strongly on the functional and the U, and whose real carriers often hop as small polarons."}}, "run_times": {"this_property": ["r²SCAN+U single point with band energies, 6 runs (28 atoms, 100 k-points, spin-polarised): from 26 s (bands at 1 k-point) to 1.8 min (bands at 320 k-points) on 16 vCPUs (AMD EPYC), summing to 7.0 min.", "BoltzTraP2, band interpolation and Boltzmann transport (28 atoms, 12 bands, 483 irreducible k-points): 7 s on 4 vCPUs (AMD EPYC).", "Together these used 1.9 vCPU-hours."]}}